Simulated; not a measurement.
{"formula": "Mn(SeO4)2", "space_group": "C2/m", "property": "infrared spectrum", "method": {"name": "r²SCAN+rVV10, from the harmonic vibrations at Γ and the Born charges, with those charges from Berry phases, and with the electronic permittivity in HSE06", "program": "dft", "known_error": "In our tests of r²SCAN on 200 measured infrared and Raman lines of 41 crystals, half of the frequencies were within 1.6% and nine in ten within 7%, soft ones worst, but no intensity was compared with a measurement; none of those tests was on a magnet."}, "notes": ["In our tests HSE06's electronic permittivity was 5% below the measured one in MnO, and 7 to 25% below PBEsol+U's in four oxides.", "By symmetry, the optical modes are 9Ag + 6Bg, seen in Raman spectra alone; and 6Au + 9Bu, seen in infrared spectra alone.", "Only a few kinds of bond are examined in naming a mode's motion, so it may also stretch others.", "The lines are at their harmonic, transverse frequencies. Stability away from Γ wasn't calculated. Intensities are areas, averaged over directions and for a mole of the formula as it's written. A relative one has the largest as 100, and is null where symmetry forbids the line. Brackets give the direction of the field that is absorbed. Only the main shares of the kinetic energy are given.", "The remaining notes are on the crystal's structure and ground state.", "Without a U, the gap in r²SCAN+rVV10 of a compound with moments on an open d shell can be several times too narrow.", "r²SCAN+rVV10 can choose the wrong magnetic order, or give one to a crystal that really has none."], "caution": "Some of these results are doubtful; see the notes after them.", "values": {"infrared_active_lines": 15, "strongest_line_cm-1": 504, "its_intensity_km_per_mol": 1956, "total_intensity_km_per_mol": 6580, "highest_polar_longitudinal_frequency_cm-1": 1036, "lines": [{"frequency_cm-1": 64, "symmetry": "Bg", "relative_intensity": null, "raman_active": true, "kinetic_energy": "O 53%, Se 47%", "motion": "shifts SeO₄ groups"}, {"frequency_cm-1": 106, "symmetry": "Au (∥ b)", "relative_intensity": 0, "raman_active": false, "kinetic_energy": "O 68%, Mn 25%", "motion": "turns SeO₄ groups"}, {"frequency_cm-1": 131, "symmetry": "Ag", "relative_intensity": null, "raman_active": true, "kinetic_energy": "Se 52%, O 48%", "motion": "shifts SeO₄ groups"}, {"frequency_cm-1": 176, "symmetry": "Ag", "relative_intensity": null, "raman_active": true, "kinetic_energy": "O 72%, Se 28%", "motion": "shifts SeO₄ groups"}, {"frequency_cm-1": 182, "symmetry": "Bg", "relative_intensity": null, "raman_active": true, "kinetic_energy": "O 97%", "motion": "turns SeO₄ groups"}, {"frequency_cm-1": 205, "symmetry": "Bu (⊥ b)", "relative_intensity": 16, "raman_active": false, "kinetic_energy": "O 93%", "motion": "turns SeO₄ groups"}, {"frequency_cm-1": 210, "symmetry": "Bg", "relative_intensity": null, "raman_active": true, "kinetic_energy": "O 78%, Se 22%", "motion": "bends SeO₄ groups"}, {"frequency_cm-1": 224, "symmetry": "Ag", "relative_intensity": null, "raman_active": true, "kinetic_energy": "O 55%, Se 45%"}, {"frequency_cm-1": 233, "symmetry": "Au (∥ b)", "relative_intensity": 2, "raman_active": false, "kinetic_energy": "O 91%", "motion": "turns SeO₄ groups"}, {"frequency_cm-1": 234, "symmetry": "Au (∥ b)", "relative_intensity": 1, "raman_active": false, "kinetic_energy": "O 45%, Mn 29%, Se 27%"}, {"frequency_cm-1": 289, "symmetry": "Bg", "relative_intensity": null, "raman_active": true, "kinetic_energy": "O 94%", "motion": "bends SeO₄ groups"}, {"frequency_cm-1": 293, "symmetry": "Au (∥ b)", "relative_intensity": 0, "raman_active": false, "kinetic_energy": "O 98%", "motion": "bends SeO₄ groups"}, {"frequency_cm-1": 301, "symmetry": "Bu (⊥ b)", "relative_intensity": 33, "raman_active": false, "kinetic_energy": "Mn 56%, O 28%, Se 16%"}, {"frequency_cm-1": 349, "symmetry": "Bu (⊥ b)", "relative_intensity": 28, "raman_active": false, "kinetic_energy": "O 77%, Se 21%", "motion": "bends SeO₄ groups"}, {"frequency_cm-1": 380, "symmetry": "Ag", "relative_intensity": null, "raman_active": true, "kinetic_energy": "O 73%, Se 27%", "motion": "bends SeO₄ groups"}, {"frequency_cm-1": 432, "symmetry": "Bu (⊥ b)", "relative_intensity": 8, "raman_active": false, "kinetic_energy": "Mn 40%, O 39%, Se 21%"}, {"frequency_cm-1": 450, "symmetry": "Ag", "relative_intensity": null, "raman_active": true, "kinetic_energy": "O 98%", "motion": "bends SeO₄ groups"}, {"frequency_cm-1": 471, "symmetry": "Au (∥ b)", "relative_intensity": 4, "raman_active": false, "kinetic_energy": "O 84%, Mn 16%", "motion": "stretches Mn–O"}, {"frequency_cm-1": 485, "symmetry": "Bg", "relative_intensity": null, "raman_active": true, "kinetic_energy": "O 98%", "motion": "stretches Mn–O"}, {"frequency_cm-1": 492, "symmetry": "Bu (⊥ b)", "relative_intensity": 16, "raman_active": false, "kinetic_energy": "O 72%, Mn 19%", "motion": "bends SeO₄ groups"}, {"frequency_cm-1": 504, "symmetry": "Bu (⊥ b)", "relative_intensity": 100, "raman_active": false, "kinetic_energy": "O 55%, Mn 40%", "motion": "stretches Mn–O"}, {"frequency_cm-1": 557, "symmetry": "Ag", "relative_intensity": null, "raman_active": true, "kinetic_energy": "O 89%", "motion": "bends SeO₄ groups"}, {"frequency_cm-1": 717, "symmetry": "Bg", "relative_intensity": null, "raman_active": true, "kinetic_energy": "O 81%, Se 19%", "motion": "stretches Se–O antisymmetrically"}, {"frequency_cm-1": 726, "symmetry": "Au (∥ b)", "relative_intensity": 10, "raman_active": false, "kinetic_energy": "O 78%, Se 16%", "motion": "stretches Se–O antisymmetrically"}, {"frequency_cm-1": 765, "symmetry": "Ag", "relative_intensity": null, "raman_active": true, "kinetic_energy": "O 93%", "motion": "stretches Se–O"}, {"frequency_cm-1": 766, "symmetry": "Bu (⊥ b)", "relative_intensity": 10, "raman_active": false, "kinetic_energy": "O 92%", "motion": "stretches Se–O"}, {"frequency_cm-1": 792, "symmetry": "Bu (⊥ b)", "relative_intensity": 91, "raman_active": false, "kinetic_energy": "O 88%", "motion": "stretches Se–O"}, {"frequency_cm-1": 833, "symmetry": "Ag", "relative_intensity": null, "raman_active": true, "kinetic_energy": "O 92%", "motion": "stretches Se–O"}, {"frequency_cm-1": 1017, "symmetry": "Ag", "relative_intensity": null, "raman_active": true, "kinetic_energy": "O 81%, Se 19%", "motion": "stretches Se–O antisymmetrically"}, {"frequency_cm-1": 1018, "symmetry": "Bu (⊥ b)", "relative_intensity": 17, "raman_active": false, "kinetic_energy": "O 81%, Se 19%", "motion": "stretches Se–O antisymmetrically"}]}, "structure": {"cell": {"a": 9.315, "b": 6.88, "c": 4.669, "beta": 99.77}, "sites": [["Mn", "2a", 0, 0, 0], ["Se", "4i", 0.2017, 0, 0.6599], ["O", "4i", 0.1675, 0, 0.2967], ["O", "4i", 0.373, 0, 0.7568], ["O", "8j", 0.1035, 0.1778, 0.7924]], "relaxed_in": "r²SCAN+rVV10", "starting_structure": "a calculated one from the Alexandria database"}, "ground_state": {"method": "r²SCAN+rVV10", "program": "dft", "energy_above_hull_meV_per_atom": 172, "magnetic_order": "antiferromagnetic"}, "notes_on_the_results": {"notes": ["The second strongest line, at 792 cm⁻¹, is 91% as strong as the strongest, so a small error could make them change places.", "The Born charges, as means over directions and each element's atoms, are 3.74 for Mn, 3.61 for Se and −1.37 for O. A line's dipole needn't follow from the mean Born charges, since their principal values run from 1.60 to 5.84 for Mn, from 1.83 to 5.95 for Se and from −3.94 to −0.53 for O.", "The remaining notes are on the crystal's structure and ground state.", "The crystal's relaxation moved far from the starting structure."]}, "run_times": {"this_property": ["r²SCAN+rVV10 finite-difference Γ-point phonons with their ground state (22 atoms, 48 k-points, spin-polarised): 2.5 min on 16 vCPUs (AMD EPYC).", "r²SCAN+rVV10 single point with Berry-phase polarisation, 21 runs (22 atoms, 5×5×5 k-mesh, spin-polarised): 11 to 86 s each on 16 vCPUs, summing to 12 min.", "HSE06 single point (22 atoms, 18 k-points, spin-polarised): 24 s on 16 vCPUs (AMD EPYC).", "HSE06 DFPT permittivity and Born charges with their ground state (22 atoms, 18 k-points, further k-points of its own for the field's response, spin-polarised): 5.7 min on 32 vCPUs (Intel Xeon).", "Together these used 7.0 vCPU-hours."]}}